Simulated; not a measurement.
{"formula": "Fe5Ge2", "space_group": "C2/m", "property": "orbital make-up of the electronic states", "method": {"name": "r²SCAN, with Löwdin's projections of the states", "program": "our DFT code", "known_error": "In our tests on 61 crystals, our DFT code and VASP agreed within 0.05 eV on a centre and 1 point on a share nine times in ten, but another choice of orbitals often changes a share by 10 to 60% of itself, and typically moves a centre by 0.1 eV, or by 0.3 for an early metal's d and 0.7 for a metal's p."}, "notes": ["Our DFT code projects the states on free atoms' orbitals, made orthogonal by Löwdin's method, and our own script averages over energy, so counts and shares are approximate.", "A shell's centre is the mean energy of the middle 80% of its filled states, over all its element's atoms, and its marks are the means around their 10% and 90% points. Its count includes its share of the bonds, so a formally empty shell has one too.", "Energies are from the Fermi level, and states are counted down to −12 eV, or −17 for Ge 4s and Ge 4p. A shell may have gaps between its marks, so its centre is a mean and needn't be a level. Weight in a distant band can pull a mark far out, and the centre too.", "Densities of states are of both spins, and are converged to about 5%, except beside narrow peaks and in dips. Those at the Fermi level are averaged over about 0.1 eV, so beside a steep edge they take in its tail.", "The rest of the states lies in shells that aren't named, such as most elements' outer s, or in no orbital, as between the atoms. Most metals' empty p shells aren't projected on, so their neighbours' counts and shares take in part of that weight.", "The remaining notes are on the crystal's structure and ground state.", "r²SCAN puts the magnetic metals Cr, Fe and Co too low in energy beside many of their compounds, so one that has been made can seem unstable, most of all where that element is among its competing phases.", "r²SCAN can give a metal moments that are too large, or that the real one lacks, and can choose the wrong order."], "values": {"filled_shells": {"Fe 3d": {"electrons_per_atom": 6.8, "centre_eV": -2.94, "lower_mark_eV": -5.0, "upper_mark_eV": -1.1}, "Ge 4s": {"electrons_per_atom": 1.5, "centre_eV": -9.83, "lower_mark_eV": -11.9, "upper_mark_eV": -3.6}, "Ge 4p": {"electrons_per_atom": 3.2, "centre_eV": -4.62, "lower_mark_eV": -7.4, "upper_mark_eV": -1.4}}, "states_at_the_fermi_level_per_eV_per_atom": 0.52, "mean_states_per_eV_per_atom_in_ranges_from_the_fermi_level": {"−1.5 to 0 eV": 0.63, "−0.3 to 0 eV": 0.43, "0 to 0.3 eV": 0.57, "0 to 1.5 eV": 0.73}, "shares_at_the_fermi_level_percent": {"Fe 3d": 75, "Ge 4p": 13, "Ge 4s": 3, "the rest": 9}, "states_at_the_fermi_level_per_eV_per_atom_of_its_element": {"Fe 3d": 0.55, "Ge 4s": 0.059, "Ge 4p": 0.23}}, "structure": {"cell": {"a": 8.441, "b": 3.205, "c": 6.479, "beta": 93.85}, "sites": [["Fe", "2a", 0, 0, 0], ["Fe", "4i", 0.1408, 0, 0.428], ["Fe", "4i", 0.2955, 0, 0.86], ["Ge", "4i", 0.4175, 0, 0.2769]], "relaxed_in": "r²SCAN", "starting_structure": "a calculated one from the Alexandria database"}, "ground_state": {"method": "r²SCAN", "program": "our DFT code", "energy_above_hull_meV_per_atom": 59, "magnetic_order": "ferromagnetic"}, "notes_on_the_results": {"notes": ["Within 1.5 eV of the Fermi level the density of states, per eV and atom and averaged over about 0.1 eV, is highest (1.13) at the upper end of that range. Within 1.5 eV of the Fermi level it is lowest (0.35) at −0.40 eV."]}, "run_times": {"this_property": ["Our DFT code, r²SCAN single point with density of states (7 atoms, 864 k-points, 4,840-point k-mesh for the density of states, spin-polarised): 89 s on 16 vCPUs (AMD EPYC)."]}}